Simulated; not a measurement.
{"subject": "Segregation of Ru in place of Si to the coincidence interface of Si-terminated CoSi2(111) with two sheets of graphene", "series": ["Guests in place of Si at the coincidence interface of Si-terminated CoSi2(111) with two sheets of graphene, in which the guest changes", "Ru in place of Si at the interfaces of CoSi2 (fluorite), in which the other material or the faces that meet changes"], "method": "Plane-wave PAW r²SCAN+rVV10, at a cutoff of 510 eV, with no spin–orbit coupling, zero-point energy or entropy. The periodic cell has 192 sites and one guest for every 1.10 nm² of the interface, 11.3 Å from its images. Its size is fixed, and its second interface, whose atoms are held, is 13.9 Å away across the CoSi2. The learned potential PET-MAD proposed forms at the interface from 48 starts. r²SCAN+rVV10 relaxed 5 of those forms, mostly the likeliest to be lowest. The perfect crystal, in a cell of 96 sites, was searched likewise. Throughout, the perfect crystal included, the guest replaces one Si atom. It may prefer another sort of site, which isn't compared here. A guest beside a vacancy wasn't tried, and a large one may lie lower there. Nor was it tried on the sites of the C or inside that, where it may lie lower. Relaxations ran to 0.015 eV/Å, looser than the program's default, on 4 k-points with a Gaussian smearing of 0.25 eV. Each energy is a single point on 27 k-points, at a smearing of 0.15 eV, with a search for lower electronic states, extrapolated to no smearing. In those the program solves a few k-points and interpolates to the rest, which isn't its default, and the search's trials take a coarser mesh. The other cells' meshes are about as dense. The other methods are such single points on r²SCAN+rVV10's lowest structures, scaled to their own volume of CoSi2: rev-vdW-DF2 (390 eV, lengths × 1.0081) and RPBE+D4 (390 eV, lengths × 0.994). Neighbours are an element's atoms up to 1.25 times as far as its nearest. A segregation energy is a form's energy less that of the guest's lowest form in the perfect crystal, so a negative one means that the interface binds it. Whether the guest would dissolve or precipitate isn't tested.", "known_errors": "In our tests on 6 cases at interfaces, twice the area moved the lowest segregation energy by 0.04 eV on average (8% of the mean size, and at most 0.11 eV), and the change in the work of separation by 0.07 eV on average (8% of the mean size, and at most 0.18 eV). Harder searches on other potentials found a form over 0.05 eV lower, in the bulk or at the interface, in none of 20 random cases, and on the faces in 4 of 20. None of those tests had a compound wire or SiO2. ", "lab_check": "Too few measurements could be compared to pass or fail our segregation energies at interfaces. Against the only one, a loosely measured enthalpy at Al's interface with Al₂O₃, r²SCAN bound the guest too weakly, by 57% of the measured size.", "clean_interface": {"method": "r²SCAN+rVV10", "surface_cells_of_wire_and_partner": [3, 7], "angle_between_their_shortest_lattice_vectors_deg": 10.9, "wire_strain_percent": 0, "partner_principal_strains_percent": [0.1, 0.1], "wire_thickness_A": 13.9, "partner_thickness_A": 6.7, "wire_atoms_in_a_full_layer": 27, "wire_atoms_added_at_the_interface": 0, "wires_outer_layers": [{"atoms": 27, "spacing_from_the_partners_first_layer_A": 4.1}], "pairs_across_the_interface": {"Co-C": {"shortest_A": 4.15}, "Si-C": {"shortest_A": 3.4}}, "a_layer_of_the_wire": "It has 3 planes, over which its values are means. The outermost plane is 3.41 Å from the partner's first layer.", "work_of_separation_J_m2": 0.4, "work_of_parting_one_layer_within_the_wire_J_m2": 3.67, "found_by": "learned potentials' searches over translations and the number of the wire's formula units, with the lowest forms relaxed in r²SCAN+rVV10. The orientation and termination were chosen, and the interface was kept sharp."}, "in_the_perfect_crystal": [{"form": "in place of Si", "r²SCAN+rVV10": {"site_without_the_guest": {"neighbours": "4 Co at a mean 2.30 Å and 6 Si at a mean 2.65 Å", "Voronoi_volume_A3": 13.4}, "guest_to_neighbours_A": {"Co": [2.3, 2.3, 2.3, 2.3], "Si": [2.67, 2.67, 2.67, 2.67, 2.67, 2.68]}, "guest_Voronoi_volume_A3": 13.6, "largest_move_of_the_host_A": 0.03, "guest_Bader_charge_e": -0.09}}], "at_the_interface": [{"form": "off its site, 3.9 Å from the plane, with one Si site left empty 2.1 Å away", "such_places_per_nm2": 2.73, "r²SCAN+rVV10": {"site_without_the_guest": {"neighbours": "3 Co at a mean 2.26 Å and 3 Si at a mean 2.59 Å", "Voronoi_volume_A3": 19.1}, "guest_off_that_site_A": 2.14, "guest_to_neighbours_A": {"Si": [2.4, 2.4, 2.4, 2.43, 2.44, 2.44, 2.44], "Co": [2.61, 2.62, 2.62, 2.65, 2.65, 2.65]}, "guest_Voronoi_volume_A3": 11.4, "largest_move_of_the_host_A": 0.14, "guest_Bader_charge_e": -0.75, "segregation_energy_eV": -0.67}}, {"form": "off its site, 3.9 Å from the plane, with one Si site (the roomiest) left empty 2.1 Å away", "such_places_per_nm2": 2.73, "r²SCAN+rVV10": {"site_without_the_guest": {"neighbours": "3 Co at a mean 2.26 Å and 3 Si at a mean 2.59 Å", "Voronoi_volume_A3": 19.4}, "guest_off_that_site_A": 2.14, "guest_to_neighbours_A": {"Si": [2.4, 2.4, 2.4, 2.43, 2.44, 2.44, 2.44], "Co": [2.61, 2.61, 2.62, 2.65, 2.65, 2.65]}, "guest_Voronoi_volume_A3": 11.4, "largest_move_of_the_host_A": 0.14, "guest_Bader_charge_e": -0.75, "segregation_energy_eV": -0.66}}, {"form": "off its site, 3.9 Å from the plane, with one Si site left empty 2.1 Å away", "such_places_per_nm2": 2.73, "r²SCAN+rVV10": {"site_without_the_guest": {"neighbours": "3 Co at a mean 2.27 Å and 3 Si at a mean 2.59 Å", "Voronoi_volume_A3": 19.3}, "guest_off_that_site_A": 2.14, "guest_to_neighbours_A": {"Si": [2.4, 2.4, 2.4, 2.43, 2.44, 2.44, 2.44], "Co": [2.61, 2.61, 2.61, 2.65, 2.65, 2.65]}, "guest_Voronoi_volume_A3": 11.4, "largest_move_of_the_host_A": 0.14, "guest_Bader_charge_e": -0.75, "segregation_energy_eV": -0.64}}, {"form": "in place of Si, 4.6 Å from the plane", "such_places_per_nm2": 8.2, "r²SCAN+rVV10": {"site_without_the_guest": {"neighbours": "4 Co at a mean 2.29 Å and 6 Si at a mean 2.65 Å", "Voronoi_volume_A3": 13.4}, "guest_to_neighbours_A": {"Co": [2.3, 2.3, 2.3, 2.3], "Si": [2.65, 2.66, 2.66, 2.69, 2.69, 2.69]}, "guest_Voronoi_volume_A3": 13.6, "largest_move_of_the_host_A": 0.06, "guest_Bader_charge_e": -0.08, "segregation_energy_eV": -0.25}}, {"form": "in place of Si, 3.1 Å from the plane (the tightest site)", "such_places_per_nm2": 8.2, "r²SCAN+rVV10": {"site_without_the_guest": {"neighbours": "4 Co at a mean 2.30 Å and 6 Si at a mean 2.62 Å", "Voronoi_volume_A3": 13.1}, "guest_to_neighbours_A": {"Co": [2.3, 2.3, 2.3, 2.33], "Si": [2.57, 2.57, 2.57, 2.71, 2.71, 2.71]}, "guest_Voronoi_volume_A3": 13.4, "largest_move_of_the_host_A": 0.08, "guest_Bader_charge_e": -0.13, "segregation_energy_eV": -0.15}}], "lowest_form": {"segregation_energy_eV": {"r²SCAN+rVV10": -0.67, "rev-vdW-DF2": -0.44, "RPBE+D4": -0.93}, "agreement": "The methods agree on the sign. In r²SCAN+rVV10, rev-vdW-DF2 and RPBE+D4 the interface binds the guest. They span 0.49 eV, or 53% of the largest."}, "cohesion": {"method": "The cell is parted between its two materials by 13 Å of vacuum, with a dipole correction, and relaxed. The change in the work of separation is the guest's energy on the faces less that in its lowest form at the interface (Rice and Wang's measure), so a positive one strengthens it and a negative one embrittles it. This is ideal brittle parting, with no plasticity, and it matters only as far as the guest gathers there. r²SCAN+rVV10 relaxed 3 of the potential's forms on the faces. The two materials stay joined at the cell's second interface.", "lab_check": "This sort missed its lab check, of the sign of a guest's effect on adhesion. With the guest in the lowest form that counted on either face, r²SCAN (in some cases r²SCAN+rVV10) had the right sign in 12 of 13 cases where it lowers a measured adhesion, and in 6 of 11 where it raises one (3 of 11 before we found values on oxides' faces unsound, and stopped counting them). With the guest kept on the wire's face those were 9 of 13 and 9 of 11. Most of the measurements are loose, and a bare face can be far more reactive than a real one.", "with_the_guest_on_the_face_of_the_wire": {"form": "2.2 Å beneath the outermost plane of the face of CoSi2, with one Si site left empty 2.2 Å away", "r²SCAN+rVV10": {"site_without_the_guest": {"neighbours": "3 Co at a mean 2.27 Å and 3 Si at a mean 2.60 Å"}, "guest_off_that_site_A": 2.16, "guest_to_neighbours_A": {"Si": [2.4, 2.4, 2.4, 2.43, 2.44, 2.44, 2.44], "Co": [2.61, 2.61, 2.61, 2.65, 2.65, 2.65]}, "guest_Voronoi_volume_A3": 11.4, "largest_move_of_the_host_A": 0.14, "guest_Bader_charge_e": -0.75, "change_in_work_function_eV": -0.21, "segregation_energy_eV": -0.7}, "change_in_work_of_separation_eV_per_guest": {"r²SCAN+rVV10": -0.03, "rev-vdW-DF2": -0.05, "RPBE+D4": -0.04}, "at_this_coverage": {"r²SCAN+rVV10": {"J_m2": 0.0, "percent_of_the_clean_work": -1.1}}, "agreement": "In r²SCAN+rVV10, rev-vdW-DF2 and RPBE+D4 the value is within 0.05 eV of zero."}, "with_the_guest_on_the_face_of_the_other_material": "No form there counted, so there's no value, though that parting may be the easier one."}, "structure": {"about": "The lowest form at the interface, relaxed in r²SCAN+rVV10, in Å, from the guest outwards. The interface is normal to z.", "cell": [[5.63, 9.751, 0.0], [-11.259, 0.0, 0.0], [0.0, 0.0, 20.642]], "atoms": "Ru 0.00 0.00 0.00; Si 1.96 -1.13 0.81; Si 0.00 2.26 0.81; Si -1.96 -1.13 0.81; Si 0.00 0.00 -2.43; Si 1.97 1.14 -0.86; Si -1.98 1.14 -0.86; Si 0.00 -2.28 -0.86; Co 1.88 1.09 1.45; Co 0.00 -2.17 1.45; Co -1.88 1.09 1.45; Co 1.86 -1.07 -1.55; Co -1.86 -1.07 -1.55; Co 0.00 2.15 -1.55; Si 3.79 0.04 2.12; Si -1.94 3.27 2.12; Si -1.86 -3.31 2.12; Si 1.93 3.27 2.13; Si 1.86 -3.31 2.13; Si -3.80 0.04 2.13; Si 3.74 2.16 0.72; Si -3.74 2.16 0.72; Si 0.00 -4.32 0.72; Si 3.75 -2.16 -0.78; Si 0.00 4.33 -0.78; Si -3.75 -2.16 -0.78; Si 3.76 -0.02 -2.32; Si 1.86 3.26 -2.32; Si 1.89 -3.25 -2.32; Si -3.76 -0.02 -2.32; Si -1.90 -3.25 -2.32; Si -1.87 3.26 -2.32; Si -1.88 -1.08 -3.87; Si 1.89 -1.08 -3.87; Si 0.00 2.18 -3.87; Co 3.77 -2.18 1.54; Co 0.00 4.35 1.55; Co -3.77 -2.18 1.54; Co 3.77 2.18 -1.60; Co -3.78 2.18 -1.60; Co 0.00 -4.36 -1.60; Co 0.01 0.01 -4.65; C 0.27 1.38 5.47; C -1.07 0.91 5.47; C 1.34 0.45 5.47; C -1.34 -0.48 5.47; C -0.26 -1.41 5.47; C 1.08 -0.94 5.47; Si -5.63 -1.09 0.75; Si -3.76 -4.33 0.75; Si 5.63 1.08 -0.82; Si 3.75 4.33 -0.82; Si 0.01 -2.17 -5.41; Si -1.88 1.09 -5.41; Si 0.01 -4.33 -3.90; Si 1.89 1.09 -5.41; Si -3.75 2.18 -3.90; Si 3.76 2.18 -3.90; Co 5.63 1.10 1.45; Co 3.76 4.33 1.45; Co -3.76 -4.33 -1.56; Co -5.63 -1.09 -1.56; Co -1.87 -3.24 -4.62; Co -3.75 0.00 -4.62; Co 1.89 -3.24 -4.62; Co -1.87 3.26 -4.62; Co 3.76 0.00 -4.62; Co 1.88 3.26 -4.62; C -2.14 1.84 5.50; C 0.54 2.77 5.50; C 2.68 0.91 5.50; C -2.68 -0.95 5.50; C -0.53 -2.80 5.50; C 2.15 -1.87 5.50; C 1.88 3.23 5.50; C -3.48 1.38 5.50; C 2.95 2.31 5.50; C -3.75 -0.02 5.50; C -1.87 3.23 5.51; C -0.53 3.70 5.52; C 1.88 -3.27 5.50; C 3.76 -0.02 5.51; C 0.54 -3.73 5.51; C -1.87 -3.27 5.51; C -2.95 -2.34 5.52; C 3.49 -1.41 5.52; Si 5.63 3.25 2.09; Si -5.63 -3.25 2.20; Si -5.63 -3.25 -2.32; Si 5.63 3.25 -2.35; Si -3.75 -4.32 -3.88; Si -5.62 -1.08 -3.88; Si -3.75 -2.16 -5.41; Si 0.01 0.01 -6.93; Si 3.76 -2.16 -5.41; Si 0.01 4.34 -5.41; C -2.95 4.16 5.52; C 2.15 4.63 5.52; C 4.29 2.77 5.52; C -5.09 -0.48 5.52; C 5.10 0.45 5.52; C -4.29 -2.80 5.53; C -2.14 -4.66 5.52; C 2.95 -4.20 5.52; Si -1.87 -3.24 -6.93; Si -3.75 0.01 -6.93; Si 1.88 -3.24 -6.93; Si -1.87 3.26 -6.93; Si 3.76 0.01 -6.93; Si 1.88 3.26 -6.93; Si 5.64 1.08 -5.41; Si 3.75 4.34 -5.41; C 5.37 1.84 5.52; C -5.36 -1.87 5.53; Co -5.62 -3.24 -4.62; Co 0.01 -2.16 -7.69; Co -1.87 1.09 -7.69; Co 5.64 3.26 -4.64; Co 1.88 1.09 -7.69; C 4.56 4.16 5.52; C -4.55 -4.19 5.53; Si -1.87 -1.07 -8.35; Si 1.88 -1.07 -8.35; Si 0.01 2.17 -8.35; Si -7.50 -4.33 0.75; Si 7.51 4.33 -0.82; Co 7.49 4.32 1.45; Co -7.50 -4.33 -1.56; Co -3.74 -2.16 -7.69; Co 3.76 -2.16 -7.69; Co 0.01 4.34 -7.69; C 0.01 0.01 8.89; C 6.71 2.31 5.52; C -6.70 -2.34 5.53; C -1.33 -0.46 8.89; C 1.08 -0.92 8.89; C 0.27 1.40 8.89; C -1.60 -1.85 8.89; C 2.42 -0.46 8.89; C -2.41 0.47 8.89; C -0.80 2.33 8.89; C 0.81 -2.31 8.89; C 1.62 1.86 8.89; C 5.90 4.63 5.52; C -0.53 -2.78 8.88; C -2.14 1.87 8.88; C -5.89 -4.66 5.53; C 2.69 0.94 8.88; Si 0.01 -4.33 -8.35; Si -3.75 2.18 -8.35; Si 3.76 2.18 -8.35; Si -7.49 -4.32 -3.88; Si -5.62 -3.24 -6.93; Si 5.64 3.26 -6.93; Co 5.64 1.09 -7.69; Co 3.76 4.34 -7.69; C 6.97 3.70 5.52; C -2.94 -2.31 8.88; C -6.97 -3.73 5.53; C 3.49 -1.39 8.88; C -0.53 3.72 8.88; C -3.75 0.01 8.89; C 1.88 -3.24 8.89; C 1.88 3.26 8.89; C -0.80 -4.17 8.89; C -4.01 -1.39 8.89; C -3.21 2.79 8.89; C 3.22 -2.78 8.89; C 4.03 1.40 8.89; C 0.81 4.19 8.89; Si -3.75 -4.32 -8.35; Si -5.62 -1.08 -8.35; C -3.21 -3.71 8.89; C 1.62 -4.64 8.89; C -4.82 0.94 8.89; C 4.83 -0.92 8.89; C -1.60 4.65 8.89; C 3.22 3.72 8.89; Si 7.52 4.34 -5.41; C -2.14 -4.64 8.88; C -2.94 4.19 8.88; C 5.10 0.47 8.88; C 4.30 2.79 8.89; C -5.35 -1.85 8.89; C -4.55 -4.17 8.89; C -5.62 -3.24 8.89; C 5.64 3.26 8.89; C 6.71 2.33 8.89; Co 7.51 4.34 -7.69; C 5.90 4.65 8.89; C -6.96 -3.71 8.89; Si -7.50 -4.32 -8.35"}, "run_times": ["r²SCAN+rVV10 stresses of the perfect crystal, for its lattice, in the DFT code (3 atoms): 8 s on 16 vCPUs (AMD EPYC).", "relaxations with the learned potential PET-MAD, which propose the guest's sites, 3 runs (96 to 192 atoms): 55 to 299 s each on 16 vCPUs (AMD EPYC, Intel Xeon).", "r²SCAN+rVV10 relaxation, 16 runs (96 to 192 atoms): 60 to 5,789 s each on 8 vCPUs (AMD EPYC, AMD EPYC 9755, Intel Xeon).", "r²SCAN+rVV10 single point, with a search for lower electronic states, in the DFT code, 2 runs (96 atoms): 682 to 1,388 s each on 8 vCPUs (Intel Xeon).", "rev-vdW-DF2 stresses of the perfect crystal, for its lattice, in the DFT code (3 atoms): 11 s on 16 vCPUs (AMD EPYC).", "rev-vdW-DF2 single point, with a search for lower electronic states, in the DFT code, 2 runs (96 atoms): 233 to 304 s each on 8 vCPUs (AMD EPYC, Intel Xeon).", "RPBE+D4 stresses of the perfect crystal, for its lattice, in the DFT code (3 atoms): 8 s on 16 vCPUs (AMD EPYC).", "RPBE+D4 single point, with a search for lower electronic states, in the DFT code, 2 runs (96 atoms): 206 to 240 s each on 8 vCPUs (AMD EPYC, Intel Xeon).", "r²SCAN+rVV10 single point, with a search for lower electronic states, in the DFT code, 6 runs (192 atoms): 673 to 1,275 s each on 16 vCPUs (AMD EPYC, Intel Xeon).", "rev-vdW-DF2 single point, with a search for lower electronic states, in the DFT code (192 atoms): 353 s on 16 vCPUs (Intel Xeon).", "rev-vdW-DF2 single point, with a search for lower electronic states, in the DFT code, 2 runs (192 atoms): 21 to 27 s each on one H200.", "RPBE+D4 single point, with a search for lower electronic states, in the DFT code (192 atoms): 226 s on 16 vCPUs (AMD EPYC).", "RPBE+D4 single point, with a search for lower electronic states, in the DFT code, 2 runs (192 atoms): 22 to 26 s each on one H200.", "r²SCAN+rVV10 single point, with a search for lower electronic states, in the DFT code (192 atoms): 79 s on one H200.", "r²SCAN+rVV10 single point, with a search for lower electronic states, in the DFT code (192 atoms): 74 s on one H100.", "rev-vdW-DF2 single point, with a search for lower electronic states, in the DFT code (192 atoms): 33 s on one H100.", "RPBE+D4 single point, with a search for lower electronic states, in the DFT code (192 atoms): 33 s on one H100."]}